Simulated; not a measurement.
{"formula": "BiHfNbO6", "space_group": "P4_2nm", "property": "band gap under pressure", "method": {"name": "r²SCAN, from cells of slightly less and more volume with the shape and atoms relaxed, at 0 K", "program": "dft", "known_error": "In our tests of r²SCAN on nine mostly stiff crystals without moments, the gap's dE/d ln V was on average 1.0 eV from the measured one and its dE/dP 7 meV per GPa, though a soft crystal's error per GPa can be many times that."}, "notes": ["The slopes leave out spin–orbit coupling, which can change them.", "The remaining notes are on the crystal's structure and ground state.", "With spin–orbit coupling a gap in r²SCAN is usually too narrow, so it needn't be nearer the real one than the gap without."], "caution": "Some of these results are doubtful; see the notes after them.", "values": {"gap_slope_with_pressure_meV_per_GPa": null, "gap_slope_with_log_volume_eV": null, "least_direct_gap_slope_with_log_volume_eV": 1.65, "hydrostatic_bulk_modulus_GPa": 185}, "structure": {"cell": {"a": 4.957, "c": 9.88}, "sites": [["Bi", "2a", 0, 0, 0], ["Hf", "2a", 0, 0, 0.3297], ["Nb", "2a", 0, 0, 0.6647], ["O", "4c", 0.1744, 0.1744, 0.5005], ["O", "4c", 0.2033, 0.2033, 0.8012], ["O", "4c", 0.2127, 0.2127, 0.1791]], "relaxed_in": "r²SCAN", "starting_structure": "a calculated one from the Alexandria database"}, "ground_state": {"method": "r²SCAN", "program": "dft", "energy_above_hull_meV_per_atom": 93, "band_gap_eV": 2.67, "band_gap_with_spin_orbit_eV": 2.54, "magnetic_order": "none"}, "notes_on_the_results": {"notes": ["With 2% less and more volume (steps of 0.02 in ln V), and the shape and atoms relaxed, the pressure changes by +3.90 and −3.52 GPa, which is a bulk modulus of 185 GPa. Each 1% of volume changes a by 0.39% and c by 0.22%.", "The r²SCAN gap changes by −29 meV when squeezed and by +17 meV when stretched. Those make no single slope, as the bottom of the conduction bands moves to another k-point when squeezed. The squeezed side alone gives a dE/d ln V of 1.45 eV and the stretched side 0.83, and neither counts as a result.", "The least direct gap changes by −36 meV when squeezed and by +30 meV when stretched, so its dE/d ln V is 1.65 eV and its dE/dP is −8.9 meV per GPa.", "The remaining notes are on the crystal's structure and ground state.", "Without spin–orbit coupling, a wide gap in r²SCAN of an oxide of Bi is typically within about 10% of the measured edge of absorption."]}, "run_times": {"this_property": ["r²SCAN relaxation in a fixed cell, 5 runs (18 atoms, 192 k-points): from 15 s (5 steps) to 28 s (6 steps) on 16 vCPUs (AMD EPYC), summing to 1.8 min.", "r²SCAN single point with band energies, 3 runs (18 atoms, 75 k-points): from 20 s (bands at 18 k-points) to 24 s (bands at 25 k-points) on 4 vCPUs (AMD EPYC), summing to 66 s.", "Together these used 32 vCPU-minutes."]}}